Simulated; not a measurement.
{"formula": "C8H14ClGaN6S2", "space_group": "P-1", "property": "effective masses", "method": {"name": "r²SCAN+rVV10 without spin–orbit coupling or phonons, as the bare bands' conductivity masses, averaged over each edge's carriers at 300 K", "program": "The DFT code and BoltzTraP2 26.3.1"}, "notes": ["A carrier's mass is the harmonic mean over directions.", "The distance to the next band is the least at one k-point, among the states within 0.1 eV of the edge.", "Values are capped at 50 mₑ. A heavier mass is only rough, and the interpolation's noise can make it far too light.", "Coordinates of k are in the reciprocal axes of the conventional cell."], "caution": "The crystal's structure or ground state is in some doubt; see the notes after the results.", "values": {"electron_mass_mₑ": 4.1, "electron_masses_by_direction_mₑ": {"at 6° from a": 1.8, "at 14° from the normal to the ab plane": 7.8, "at 28° from [1−10]": 25}, "electron_density_of_states_mass_mₑ": 4.4, "effective_density_of_conduction_states_at_300_K_per_cm3": 2.3e+20, "conduction_bottom_at": "zone-boundary point k = (0, 0.5, 0)", "distance_to_the_next_conduction_band_eV": 0.2, "hole_mass_mₑ": 5.6, "hole_masses_by_direction_mₑ": {"at 31° from [101]": 2.1, "at 13° from [11−1]": 21, "at 21° from [1−1−1]": "over 50"}, "hole_density_of_states_mass_mₑ": 10, "effective_density_of_valence_states_at_300_K_per_cm3": 8.1e+20, "valence_top_at": "near k = (0.5, 0.23, −0.17)", "distance_to_the_next_valence_band_eV": 0.0}, "structure": {"cell": {"a": 7.432, "b": 8.3, "c": 12.78, "alpha": 71.93, "beta": 87.4, "gamma": 63.33}, "sites": [["Ga", "2i", 0.0586, 0.1718, 0.1995], ["C", "2i", 0.0292, 0.8267, 0.2345], ["C", "2i", 0.0585, 0.3017, 0.7665], ["C", "2i", 0.2068, 0.7694, 0.3089], ["C", "2i", 0.2396, 0.7585, 0.9803], ["C", "2i", 0.237, 0.1644, 0.5373], ["C", "2i", 0.3285, 0.5693, 0.3809], ["C", "2i", 0.4687, 0.0165, 0.3213], ["C", "2i", 0.4913, 0.7768, 0.0878], ["N", "2i", 0.0433, 1.0002, 0.8347], ["N", "2i", 0.1962, 0.9326, 0.913], ["N", "2i", 0.2557, 0.9044, 0.3017], ["N", "2i", 0.3672, 0.9997, 0.6288], ["N", "2i", 0.3829, 0.6809, 0.0655], ["N", "2i", 0.4246, 0.8716, 0.357], ["H", "2i", 0.0151, 0.561, 0.2983], ["H", "2i", 0.0483, 0.325, 0.8468], ["H", "2i", 0.123, 0.1344, 0.509], ["H", "2i", 0.1629, 0.2917, 0.5626], ["H", "2i", 0.2199, 0.2324, 0.7572], ["H", "2i", 0.2653, 0.5416, 0.4598], ["H", "2i", 0.3238, 0.1934, 0.4693], ["H", "2i", 0.3288, 0.8921, 0.6574], ["H", "2i", 0.3307, 0.4693, 0.3414], ["H", "2i", 0.3847, 0.9179, 0.0907], ["H", "2i", 0.4176, 0.3101, 0.8326], ["H", "2i", 0.4258, 0.5439, 0.1117], ["H", "2i", 0.41, 0.2062, 0.9762], ["H", "2i", 0.4825, 0.543, 0.399], ["S", "2i", 0.1228, 0.6208, 0.97], ["S", "2i", 0.3332, 0.229, 0.2114], ["Cl", "2i", 0.1532, 0.7201, 0.6782]], "relaxed_in": "r²SCAN+rVV10", "starting_structure": "a measured one from the Crystallography Open Database"}, "ground_state": {"method": "r²SCAN+rVV10", "program": "dft", "energy_above_hull_meV_per_atom": 221, "magnetic_order": "none"}, "notes_on_the_results": {"notes": ["Holes, whose edge lies at a point near k = (0.5, 0.23, −0.17): 2.15 mₑ at 31° from [101], 20.8 at 13° from [11−1] and 52 at 21° from [1−1−1], with a harmonic mean of 5.64. Their density-of-states mass, with all bands and valleys, is 10.1 mₑ. At the edge's own wavevector, the next band lies 0.14 eV lower. Among the states within 0.1 eV of the edge, that vertical distance falls to zero.", "The remaining notes are on the crystal's structure and ground state.", "Its volume ends 5% smaller than in the measured structure from which it began. The calculation leaves out thermal and zero-point expansion.", "In our tests on crystals of molecules, so narrow a gap in r²SCAN+rVV10 was typically 25 to 40% narrower than HSE06's, which may itself be too narrow."], "on_the_method": {"known_error": "We have no test on crystals of molecules or on bands as narrow as its electrons' and holes', whose masses depend strongly on the functional, and whose real carriers often hop as small polarons."}}, "run_times": {"this_property": ["r²SCAN+rVV10 single point with band energies, 6 runs (64 atoms, 18 k-points): from 15 s (bands at 46 k-points) to 2.4 min (bands at 320 k-points) on 16 vCPUs, summing to 6.9 min.", "BoltzTraP2, band interpolation and Boltzmann transport (64 atoms, 4 bands, 577 irreducible k-points): 5 s on 4 vCPUs (AMD EPYC).", "Together these used 1.9 vCPU-hours."]}}